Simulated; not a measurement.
{"material": "amorphous SiO₂/largely crystalline HfO₂ with an oxide layer of 50% Gd and 50% La", "family": "dipole layers between amorphous silica and largely crystalline hafnia", "design": {"dopant": "La", "codopant": "Gd", "share": 50}, "added_cations_1e14_per_cm2": {"Gd": 3.63, "La": 3.63}, "method": "Learned potentials made this structure. NEP89 quenched the two films, and PET-MAD relaxed them, and then, with every mass set to 25 u, melted the middle of the stack at 5000 K, held it at 3200 K for 4.5 ps, cooled it to 1400 K in 9 ps and then to 100 K, and relaxed it. r²SCAN in VASP at 420 eV (PAW, Γ point, dipole correction) then relaxed it for up to 12 steps, towards 0.12 eV/Å. Atoms tagged 0 stayed where the potentials put them, and those tagged 2 moved as one body. A threshold shift is the vacuum step of a blank, which is the same stack with a layer of HfO₂, less this stack's. The learned potential is poor for open 4f shells, so it melted Y in place of Gd, and only the DFT relaxation tells the two apart. There Gd is trivalent, with its 4f electrons held in the core, so their levels are left out of the gap. Our DFT code has no PAW file of Eu, Gd or Yb with 4f in the core, so VASP calculated these cells. The undoped ones are our DFT code's.", "check_against_measurements": "This method missed its check: for six elements, differences between mean shifts were 0.32 V off, where 0.25 was allowed and predicting no change gives 0.44. That supports a large change's direction, and not its size. The other quantities are unchecked. Measured with Gd alone, in other stacks: about −0.35 V from a cap of unknown dose, though +0.11 V without the gate's silicon overlayer (Caraveo-Frescas et al., Applied Physics Letters, 2012).", "limits": "There is no silicon channel, gate metal or fixed charge, and the layer was put at the interface by hand. The potentials have no explicit long-range electrostatics. PET-MAD's energies favour large dipoles more than r²SCAN's do, so it probably exaggerates differences between layers. The slab's free faces can set its gap. The melt's height is fixed by an assumed volume for each oxide, which the added thickness mostly repeats.", "note": "This is one small glass. Its step scatters from glass to glass by 0.6 to 1.2 V, depending on the layer, so only the mean of many is a prediction. A state's shares are of its weight inside VASP's PAW spheres, and another division would give other shares.", "zero_of_the_shifts": "The blank only adds HfO₂ to HfO₂, which should shift nothing, yet its vacuum step lies 0.26 ± 0.05 V from that of the stack with no layer, for an unknown cause. So the zero of these shifts is unsure by about that much, and those from the blank were mostly more negative than the measured ones.", "threshold_shift_of_all_cells_V": {"mean": -0.617, "standard_error": 0.077, "cells": 128, "mean_from_the_stack_with_no_layer": -0.352}, "r2SCAN": {"vacuum_step_hafnia_less_silica_eV": 0.549, "slab_gap_eV": 3.451, "highest_filled_state_shares": {"O": 0.95, "Si": 0.0, "Hf": 0.05, "La": 0.0, "Gd": 0.0}, "lowest_empty_state_shares": {"O": 0.4, "Si": 0.21, "Hf": 0.0, "La": 0.02, "Gd": 0.37}, "threshold_shift_V": -2.374, "largest_force_left_eV_per_angstrom": 0.456, "dopants": {"Gd": {"effective_coordination_number": 4.64, "oxygen_bond_angstrom": 2.245, "share_of_its_oxygens_on_Si": 0.53, "share_of_its_oxygens_on_Hf": 0.47}, "La": {"effective_coordination_number": 4.62, "oxygen_bond_angstrom": 2.348, "share_of_its_oxygens_on_Si": 0.21, "share_of_its_oxygens_on_Hf": 0.74}}, "Si_O_Si_bridges": 42, "oxygens_on_one_Si": 12, "O_O_bonds": 0}, "structure_from_the_learned_potentials": {"cell_angstrom": [10.5, 10.5, 29.0], "elements": "O Si O O O O O O Si Si O O O Si O O O Si O O Si O O O Si Si O Si Si Si Si O O O O O O Si Si O Si O Si O O O O O Si Si O O O Si O O O Si O O Si O Si O O Si Si O O O O O Hf O O O Hf O O O O O O O O O Hf O Hf O O O O O O O Hf O O O O O Hf O Hf O O O Hf O Hf Hf Hf O O O Hf O Hf Hf O O O Hf Hf O Hf O Hf O O Hf O O O Hf O Hf Hf Hf O Hf O O La O O O Gd Gd Gd La O La O O O Gd La O O O O O", "tags": "11000011000111110101000110110001100010001001010111000100100101010110100021211122221122221212212211122111121222221212111121122122212211111212211111111111111111111111", "positions_angstrom": [[3.837, 4.14, 12.303], [0.718, 1.24, 9.184], [7.84, 9.416, 5.556], [8.157, 5.403, 7.346], [1.144, 0.239, 5.803], [3.814, 4.537, 5.544], [6.822, 8.42, 9.907], [6.933, 0.835, 9.578], [5.002, 1.686, 6.078], [2.759, 5.348, 6.506], [5.724, 2.92, 5.333], [5.842, 10.182, 12.467], [4.772, 9.957, 10.084], [4.65, 9.456, 11.655], [8.531, 4.092, 12.109], [7.258, 6.336, 11.457], [7.448, 3.324, 8.854], [8.629, 5.488, 11.281], [1.737, 1.59, 7.925], [7.127, 7.989, 16.389], [8.158, 5.497, 5.718], [0.932, 2.723, 5.605], [3.029, 6.828, 5.925], [9.063, 5.049, 9.759], [0.078, 7.911, 11.503], [9.995, 9.21, 8.608], [9.938, 8.536, 10.094], [4.467, 2.8, 11.706], [6.322, 9.556, 6.122], [4.019, 7.942, 6.54], [8.679, 4.283, 8.396], [5.41, 5.932, 9.845], [9.784, 6.44, 11.856], [1.177, 5.092, 6.405], [6.14, 9.698, 7.74], [0.122, 8.522, 5.56], [3.304, 1.822, 11.194], [4.744, 5.787, 8.402], [5.435, 4.437, 5.787], [9.903, 0.354, 8.658], [6.1, 7.155, 10.704], [5.652, 0.36, 5.462], [0.051, 3.935, 6.183], [7.797, 1.489, 12.949], [9.838, 3.474, 7.578], [5.439, 2.855, 10.324], [8.956, 8.503, 7.596], [3.172, 9.876, 12.16], [2.262, 0.656, 11.591], [6.191, 2.25, 9.012], [4.578, 7.365, 7.977], [5.369, 8.294, 5.708], [9.338, 4.465, 5.229], [9.832, 0.918, 16.401], [8.583, 6.984, 5.318], [2.973, 9.179, 6.45], [1.547, 0.256, 10.189], [1.333, 9.26, 6.407], [5.412, 1.902, 7.624], [5.281, 2.162, 13.009], [9.041, 8.372, 5.974], [4.978, 7.849, 11.655], [1.845, 1.586, 6.305], [10.282, 8.832, 12.79], [5.596, 4.886, 7.349], [6.344, 0.916, 13.44], [6.19, 9.811, 9.323], [3.397, 1.702, 5.896], [1.255, 1.078, 12.743], [3.217, 5.222, 8.089], [0.969, 8.95, 7.963], [6.674, 5.241, 5.088], [6.465, 7.771, 23.485], [9.539, 3.989, 18.048], [10.421, 6.032, 23.859], [9.103, 6.006, 20.281], [6.158, 9.72, 16.647], [9.416, 2.498, 20.177], [2.363, 9.529, 23.906], [5.168, 9.52, 23.855], [2.681, 4.273, 22.082], [10.462, 4.284, 21.895], [9.345, 10.151, 15.515], [9.195, 2.369, 15.973], [2.363, 6.023, 23.9], [7.937, 0.774, 22.094], [6.463, 0.772, 23.482], [7.609, 9.525, 23.912], [8.031, 2.501, 18.421], [10.468, 0.776, 21.898], [4.047, 5.973, 20.299], [10.413, 2.536, 23.849], [2.687, 0.774, 22.091], [1.947, 5.945, 16.809], [5.218, 7.766, 21.897], [7.94, 7.778, 22.101], [2.672, 5.802, 18.714], [1.002, 9.305, 19.402], [6.192, 6.31, 18.915], [5.211, 4.27, 21.889], [2.357, 2.528, 23.901], [4.151, 4.35, 18.308], [5.442, 0.745, 19.579], [9.128, 9.53, 20.3], [10.341, 4.478, 19.777], [10.47, 7.79, 21.906], [9.751, 7.604, 17.847], [7.934, 4.28, 22.089], [3.801, 6.023, 22.372], [7.604, 2.525, 23.9], [9.052, 6.028, 22.385], [1.214, 4.277, 23.478], [6.729, 5.819, 16.831], [5.216, 0.767, 21.894], [4.099, 9.638, 20.281], [5.166, 6.016, 23.851], [5.0, 7.844, 19.672], [6.814, 0.963, 17.867], [10.135, 7.799, 19.717], [3.222, 7.264, 15.842], [5.162, 2.524, 23.848], [1.625, 1.307, 18.98], [3.476, 7.641, 18.281], [1.219, 7.778, 23.489], [1.214, 0.777, 23.483], [2.727, 3.071, 16.387], [3.803, 9.524, 22.377], [7.609, 6.021, 23.91], [9.047, 2.529, 22.375], [6.662, 2.5, 19.942], [10.419, 9.536, 23.87], [3.798, 2.524, 22.371], [4.127, 2.509, 20.159], [1.632, 8.577, 15.595], [1.576, 3.993, 18.784], [10.48, 0.543, 19.8], [4.876, 6.1, 16.164], [6.459, 4.273, 23.477], [3.046, 2.582, 18.35], [9.056, 9.529, 22.389], [2.688, 7.776, 22.094], [5.584, 4.348, 19.682], [1.076, 6.261, 19.787], [6.47, 4.216, 15.266], [9.485, 7.696, 15.756], [8.501, 5.641, 15.825], [0.218, 4.507, 14.373], [6.265, 0.479, 14.97], [8.64, 2.136, 11.078], [0.798, 10.107, 14.235], [8.474, 3.863, 14.503], [2.442, 9.857, 17.687], [3.041, 6.164, 14.21], [1.672, 5.367, 12.639], [9.498, 0.866, 18.014], [4.351, 9.041, 16.162], [6.844, 4.09, 18.002], [0.703, 3.98, 16.428], [4.322, 4.094, 14.911], [6.001, 9.29, 18.707], [1.563, 7.321, 11.455], [0.018, 2.376, 10.095], [0.937, 0.909, 16.148], [4.193, 0.926, 18.002]]}, "structure_after_r2SCAN": {"cell_angstrom": [10.5, 10.5, 29.0], "elements": "O Si O O O O O O Si Si O O O Si O O O Si O O Si O O O Si Si O Si Si Si Si O O O O O O Si Si O Si O Si O O O O O Si Si O O O Si O O O Si O O Si O Si O O Si Si O O O O O Hf O O O Hf O O O O O O O O O Hf O Hf O O O O O O O Hf O O O O O Hf O Hf O O O Hf O Hf Hf Hf O O O Hf O Hf Hf O O O Hf Hf O Hf O Hf O O Hf O O O Hf O Hf Hf Hf O Hf O O La O O O Gd Gd Gd La O La O O O Gd La O O O O O", "tags": "11000011000111110101000110110001100010001001010111000100100101010110100021211122221122221212212211122111121222221212111121122122212211111212211111111111111111111111", "positions_angstrom": [[3.86, 4.072, 12.178], [0.744, 1.224, 9.17], [7.84, 9.416, 5.556], [8.157, 5.403, 7.346], [1.144, 0.239, 5.803], [3.814, 4.537, 5.544], [6.819, 8.398, 9.882], [6.919, 0.812, 9.556], [5.002, 1.686, 6.078], [2.759, 5.348, 6.506], [5.724, 2.92, 5.333], [5.851, 10.121, 12.388], [4.742, 9.897, 10.043], [4.628, 9.406, 11.624], [8.468, 4.052, 11.939], [7.287, 6.347, 11.432], [7.448, 3.324, 8.854], [8.648, 5.493, 11.232], [1.737, 1.59, 7.925], [7.286, 8.018, 16.061], [8.158, 5.497, 5.718], [0.932, 2.723, 5.605], [3.029, 6.828, 5.925], [9.095, 5.111, 9.7], [0.136, 7.859, 11.4], [9.995, 9.21, 8.608], [9.885, 8.547, 10.08], [4.528, 2.746, 11.623], [6.322, 9.556, 6.122], [4.019, 7.942, 6.54], [8.679, 4.283, 8.396], [5.425, 5.913, 9.831], [9.799, 6.43, 11.841], [1.177, 5.092, 6.405], [6.14, 9.698, 7.74], [0.122, 8.522, 5.56], [3.451, 1.71, 11.033], [4.744, 5.787, 8.402], [5.435, 4.437, 5.787], [9.903, 0.354, 8.658], [6.108, 7.137, 10.696], [5.652, 0.36, 5.462], [0.051, 3.935, 6.183], [7.888, 1.349, 12.754], [9.838, 3.474, 7.578], [5.479, 2.899, 10.262], [8.956, 8.503, 7.596], [3.15, 9.849, 12.132], [2.323, 0.649, 11.471], [6.206, 2.236, 8.994], [4.578, 7.365, 7.977], [5.369, 8.294, 5.708], [9.338, 4.465, 5.229], [9.715, 0.994, 16.043], [8.583, 6.984, 5.318], [2.973, 9.179, 6.45], [1.584, 0.193, 10.104], [1.333, 9.26, 6.407], [5.412, 1.902, 7.624], [5.4, 2.133, 12.875], [9.041, 8.372, 5.974], [4.965, 7.805, 11.629], [1.845, 1.586, 6.305], [10.498, 8.766, 12.716], [5.596, 4.886, 7.349], [6.428, 0.872, 13.296], [6.178, 9.788, 9.323], [3.397, 1.702, 5.896], [1.328, 1.224, 12.552], [3.217, 5.222, 8.089], [0.969, 8.95, 7.963], [6.674, 5.241, 5.088], [6.575, 7.79, 23.059], [9.747, 3.959, 17.636], [10.531, 6.052, 23.433], [9.234, 6.021, 19.864], [6.308, 9.714, 16.416], [9.532, 2.525, 19.773], [2.473, 9.548, 23.48], [5.278, 9.539, 23.429], [2.792, 4.293, 21.656], [10.572, 4.304, 21.47], [9.444, 10.145, 15.195], [8.764, 2.303, 15.807], [2.474, 6.042, 23.474], [8.047, 0.794, 21.668], [6.573, 0.791, 23.056], [7.719, 9.544, 23.486], [8.166, 2.538, 18.04], [10.578, 0.795, 21.473], [4.177, 5.958, 19.889], [10.524, 2.555, 23.424], [2.797, 0.793, 21.665], [2.235, 5.808, 16.387], [5.328, 7.785, 21.471], [8.05, 7.798, 21.675], [2.82, 5.75, 18.317], [1.124, 9.317, 19.151], [6.324, 6.363, 18.547], [5.321, 4.29, 21.463], [2.467, 2.547, 23.475], [4.332, 4.323, 17.877], [5.631, 0.768, 19.251], [9.229, 9.55, 19.886], [10.489, 4.506, 19.368], [10.58, 7.809, 21.48], [9.933, 7.682, 17.442], [8.044, 4.299, 21.663], [3.912, 6.042, 21.946], [7.715, 2.544, 23.474], [9.162, 6.048, 21.959], [1.324, 4.296, 23.053], [6.864, 5.919, 16.505], [5.327, 0.786, 21.468], [4.173, 9.632, 19.846], [5.277, 6.035, 23.425], [5.136, 7.821, 19.328], [6.982, 0.935, 17.613], [10.244, 7.815, 19.321], [3.363, 7.334, 15.529], [5.272, 2.543, 23.422], [1.74, 1.289, 18.535], [3.623, 7.589, 17.92], [1.33, 7.798, 23.063], [1.324, 0.797, 23.058], [2.957, 2.925, 16.054], [3.913, 9.543, 21.952], [7.72, 6.041, 23.484], [9.157, 2.548, 21.95], [6.764, 2.547, 19.56], [10.529, 9.556, 23.444], [3.908, 2.544, 21.945], [4.254, 2.53, 19.799], [1.801, 8.693, 15.473], [1.76, 3.958, 18.472], [10.596, 0.547, 19.408], [5.026, 6.239, 15.828], [6.57, 4.292, 23.051], [3.214, 2.546, 18.028], [9.166, 9.548, 21.964], [2.798, 7.796, 21.668], [5.726, 4.359, 19.29], [1.185, 6.275, 19.298], [6.537, 4.332, 15.036], [9.631, 7.707, 15.336], [8.621, 5.702, 15.488], [0.321, 4.409, 14.042], [6.391, 0.507, 14.828], [8.7, 2.076, 10.947], [0.986, 10.222, 14.087], [8.5, 3.888, 14.282], [2.723, 9.775, 17.582], [3.099, 6.318, 13.858], [1.768, 5.314, 12.397], [9.618, 0.849, 17.663], [4.525, 9.052, 15.875], [7.058, 4.186, 17.692], [0.888, 3.759, 16.058], [4.389, 4.213, 14.759], [6.166, 9.278, 18.434], [1.559, 7.221, 11.094], [0.131, 2.418, 10.037], [0.725, 1.44, 15.594], [4.396, 0.93, 17.681]]}, "run_times": ["melt and quench of 2 cells with the learned potential PET-MAD, 64 runs (164 atoms): 2,233 to 5,214 s each on 4 vCPUs (AMD EPYC, Intel Xeon).", "r²SCAN relaxation in VASP, 128 runs (164 atoms): 1,324 to 6,794 s each on 16 vCPUs (AMD EPYC, Intel Xeon).", "HSE06 single point in VASP, 4 runs (164 atoms): 1,535 to 2,508 s each on 16 vCPUs (AMD EPYC)."]}